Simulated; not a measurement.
{"formula": "CuAgAuIn", "space_group": "F-43m", "property": "relaxed structure and formation energy", "method": {"name": "r²SCAN", "program": "dft", "known_error": "On alloys and other crystals with few anions or none in our tests, it missed measured formation enthalpies by 0.05 eV per atom and volumes by 1.5% on average. Its competing phases and elements may have used any of our builds. Put on one zero, their energies agreed within 0.13 meV per atom in nine of ten, but about one magnetic run in fifty ended in another state."}, "notes": ["A learned potential took the relaxation's first steps, and DFT finished it. No distortion of lower symmetry was looked for, except any that an order of spins or orbitals brings, so the crystal may be unstable against one.", "The values with spin–orbit coupling rest on a further run, with no atom moved. All the others leave it out.", "The hull is built from a list of measured and predicted phases of these elements, in the same method. Most of those were relaxed by a learned potential and then loosely by DFT, which in a few left the potential's cell as it was.", "In our tests the cohesive energies of 22 transition metals missed by 0.4 eV per atom on average, and a compound carries its elements' errors in proportion.", "The states at the Fermi level are averaged over about 0.1 eV.", "The formation energy is relative to fcc Cu, fcc Ag, fcc Au and tetragonal In.", "Our list of phases has no other structure of this formula, so none was compared."], "caution": "Some of these results are doubtful; see the notes after them.", "values": {"formation_energy_eV_per_atom": -0.037, "energy_above_hull_meV_per_atom": 108, "cohesive_energy_eV_per_atom": 3.18, "band_gap_eV": 0.0, "states_at_fermi_level_per_eV_per_atom": 0.26, "unenhanced_sommerfeld_coefficient_mJ_per_K2_per_mol_of_atoms": 0.61, "density_g_per_cm3": 11.77, "volume_Å3_per_atom": 17.04, "magnetic_order": "none", "formation_energy_with_spin_orbit_eV_per_atom": -0.042, "band_gap_with_spin_orbit_eV": 0.0, "states_at_fermi_level_with_spin_orbit_per_eV_per_atom": 0.26, "dimensions_of_bonding": 3, "is_polar": false, "nearest_neighbours_Å": {"Ag–Au": 2.81, "Cu–Ag": 2.81, "Cu–In": 2.81}, "neighbours": {"Cu": "4 Ag at 2.81 Å, 4 In at 2.81 Å and 6 Au at 3.24 Å", "Ag": "4 Au at 2.81 Å, 4 Cu at 2.81 Å and 6 In at 3.24 Å", "Au": "4 Ag at 2.81 Å, 4 In at 2.81 Å and 6 Cu at 3.24 Å", "In": "4 Cu at 2.81 Å, 4 Au at 2.81 Å and 6 Ag at 3.24 Å"}, "lowest_mixture_of_other_formulas": [{"formula": "Ag3Au", "space_group": "Pm-3m", "share_of_atoms": 0.333, "formation_energy_eV_per_atom": -0.059, "structure_is_from": "the Materials Project"}, {"formula": "AuIn2", "space_group": "Fm-3m", "share_of_atoms": 0.25, "formation_energy_eV_per_atom": -0.312, "structure_is_from": "the Materials Project"}, {"formula": "Cu", "share_of_atoms": 0.25}, {"formula": "AuIn", "space_group": "Cmcm", "share_of_atoms": 0.167, "formation_energy_eV_per_atom": -0.28, "structure_is_from": "our own calculations"}], "energy_above_that_mixture_meV_per_atom": 108}, "structure": {"cell": {"a": 6.484}, "sites": [["Cu", "4a", 0, 0, 0], ["Ag", "4c", 0.25, 0.25, 0.25], ["Au", "4b", 0.5, 0.5, 0.5], ["In", "4d", 0.75, 0.75, 0.75]], "relaxed_in": "r²SCAN", "before_relaxation": {"source": "a calculated one from the Open Quantum Materials Database", "space_group": "F-43m", "cell": {"a": 6.562}, "sites": [["Cu", "4a", 0, 0, 0], ["Ag", "4c", 0.25, 0.25, 0.25], ["Au", "4b", 0.5, 0.5, 0.5], ["In", "4d", 0.75, 0.75, 0.75]]}}, "notes_on_the_results": {"notes": ["In a separate calculation of its elastic constants at 0 K, a strain lowered the structure's energy, so it came out mechanically unstable. These values are for it undistorted.", "No lower state came from starting with parallel spins."]}, "run_times": {"relaxation_and_ground_state": ["The learned potential PET-MAD, first guess at the structure, which DFT may not use (4 atoms): 10 s on 4 vCPUs (Intel Xeon).", "r²SCAN single point, 4 runs (4 atoms): from 6 s to 7 s (both of those: 8×8×8 k-mesh, spin-polarised, light settings) on 4 vCPUs (Intel Xeon), summing to 26 s.", "r²SCAN relaxation, 2 runs (4 atoms, 4 steps): 13 s (8×8×8 k-mesh) and 24 s (15×15×15 k-mesh) on 4 vCPUs (Intel Xeon).", "r²SCAN single point with band energies (4 atoms, 9×9×9 k-mesh, bands at 108 k-points): 14 s on 4 vCPUs (Intel Xeon).", "r²SCAN single point with density of states (4 atoms, 2,000 k-points): 11 s on 4 vCPUs (Intel Xeon).", "r²SCAN+SOC single point with density of states (4 atoms, 2,000 k-points): 9 s on 16 vCPUs (Intel Xeon).", "Together these used 8.9 vCPU-minutes."]}}